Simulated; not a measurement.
{"formula": "K3GdSi2O7", "space_group": "P6_3/mcm", "property": "band gap and magnetic moments under pressure", "method": {"name": "r²SCAN, from cells of slightly less and more volume with the shape and atoms relaxed, at 0 K", "program": "dft", "known_error": "In our tests of r²SCAN on nine mostly stiff crystals without moments, the gap's dE/d ln V was on average 1.0 eV from the measured one and its dE/dP 7 meV per GPa, though a soft crystal's error per GPa can be many times that, and those tests say nothing of a magnet's slopes."}, "notes": ["The remaining notes are on the crystal's structure and ground state.", "The gap in r²SCAN is typically 20 to 30% too narrow, by our tests.", "r²SCAN can choose the wrong magnetic order, or give one to a crystal that really has none."], "caution": "The crystal's structure or ground state is in some doubt; see the notes after the results.", "values": {"gap_slope_with_pressure_meV_per_GPa": 26.0, "gap_slope_with_log_volume_eV": -2.41, "least_direct_gap_slope_with_log_volume_eV": -2.32, "log_moment_slope_with_log_volume": 0.02, "hydrostatic_bulk_modulus_GPa": 92.6}, "structure": {"cell": {"a": 9.94, "c": 14.452}, "sites": [["K", "2b", 0, 0, 0], ["K", "4c", "1/3", "2/3", 0.25], ["K", "12k", 0.3314, 0, 0.0896], ["Gd", "2a", 0, 0, 0.25], ["Gd", "4d", "1/3", "2/3", 0], ["Si", "12k", 0.3411, 0, 0.6433], ["O", "6g", 0.595, 0, 0.25], ["O", "12k", 0.178, 0, 0.6463], ["O", "24l", 0.1543, 0.4761, 0.593]], "relaxed_in": "r²SCAN", "starting_structure": "a measured one from the Crystallography Open Database"}, "ground_state": {"method": "r²SCAN", "program": "dft", "energy_above_hull_meV_per_atom": 0, "band_gap_eV": 4.17, "magnetic_order": "ferromagnetic", "kind_of_order_is_decided_in_this_method": false}, "notes_on_the_results": {"notes": ["With 2% less and more volume (steps of 0.02 in ln V), and the shape and atoms relaxed, in the same magnetic order, the pressure changes by +1.93 and −1.78 GPa, which is a bulk modulus of 92.6 GPa. Each 1% of volume changes a by 0.34% and c by 0.32%.", "The r²SCAN gap changes by +46 meV when squeezed and by −50 meV when stretched, so dE/d ln V is −2.41 eV and dE/dP is 26.0 meV per GPa.", "The least direct gap changes by +45 meV when squeezed and by −48 meV when stretched, so its dE/d ln V is −2.32 eV and its dE/dP is 25.0 meV per GPa.", "The integral of the spin density's size, which is 0.54 μB per atom, changes by −0.04% when squeezed and by +0.04% when stretched, so d ln m/d ln V is 0.02. The net moment doesn't change.", "The remaining notes are on the crystal's structure and ground state.", "The magnetic order is undecided, since the lowest states are too close to rank with confidence."]}, "run_times": {"this_property": ["r²SCAN relaxation in a fixed cell, 5 runs (78 atoms, 48 k-points, spin-polarised): from 76 s (3 steps) to 3.9 min (5 steps) on 16 vCPUs (Intel Xeon), summing to 10 min.", "r²SCAN single point with band energies, 3 runs (78 atoms, 48 k-points, bands at 12 k-points, spin-polarised): 1.7 to 2.5 min each on 16 vCPUs (Intel Xeon), summing to 5.8 min.", "Together these used 4.4 vCPU-hours."]}}